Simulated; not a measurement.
{"formula": "BaBe(PO4)F", "space_group": "Cc", "property": "Pockels effect", "method": {"name": "r²SCAN perturbation theory for χ⁽²⁾, the Raman tensors, the Born charges and the vibrations at Γ, in a clamped cell at 0 K and at low optical frequency", "program": "The DFT code, with our own scripts for combining those by Veithen, Gonze and Ghosez's formula", "known_error": "In our tests on ten bulk crystals with gaps over 1.5 eV in r²SCAN, a main entry was typically 16% from the measured one and 0.6 to 1.3 times it, but three or four times off against films of AlN and GaN, and other entries were rougher."}, "notes": ["r is in Voigt's notation, with x along a, y along b and z normal to both. Symmetry gives the entries that aren't listed, and all change sign in the inverted crystal.", "Each largest value is over all polarisations of the light and directions of the field. The field's sense, which isn't given, is the one that makes r positive, and its parts' signs follow that.", "A field E changes the refractive index n by −n³rE/2.", "The electrons' and the ions' parts are given for the six largest entries only.", "The remaining notes are on the crystal's structure and ground state.", "The gap in r²SCAN is typically 20 to 30% too narrow, by our tests."], "structure": {"cell": {"a": 6.888, "b": 6.891, "c": 9.053, "beta": 111.98}, "sites": [["Ba", "4a", 0, 0.1255, 0], ["Be", "4a", 0.0933, 0.3831, 0.6643], ["P", "4a", 0.4303, 0.1362, 0.8349], ["O", "4a", 0.0075, 0.4354, 0.8029], ["O", "4a", 0.0871, 0.2067, 0.3406], ["O", "4a", 0.2148, 0.1767, 0.7023], ["O", "4a", 0.3985, 0.1256, 0.9951], ["F", "4a", 0.2468, 0.4558, 0.153]], "relaxed_in": "r²SCAN", "starting_structure": "a measured one from the Crystallography Open Database"}, "values": {"largest_r_pm_per_V": 3.48, "largest_n3r_pm_per_V": 15.4, "largest_n3r_over_the_permittivity_along_the_field_pm_per_V": 1.34, "of_the_largest_r": {"light_polarised": "at θ = 19° from z and φ = 180° from x", "field": "at θ = 11° from z and φ = 180° from x", "electrons_part_pm_per_V": 0.79, "ions_part_pm_per_V": 2.69, "clamped_permittivity_along_the_field": 11.8, "vibrations_that_give_most": [{"frequency_cm-1": 96, "part_pm_per_V": 1.3, "kinetic_energy": "57% on Ba and 24% on O"}, {"frequency_cm-1": 72, "part_pm_per_V": 0.88, "kinetic_energy": "87% on Ba"}]}, "of_the_largest_n3r_over_the_permittivity": {"light_polarised": "at θ = 15° from z and φ = 180° from x", "field": "at θ = 29° from z and φ = 180° from x", "refractive_index": 1.644, "r_pm_per_V": 3.34, "electrons_part_pm_per_V": 0.78, "ions_part_pm_per_V": 2.55, "clamped_permittivity_along_the_field": 11.1, "vibrations_that_give_most": [{"frequency_cm-1": 96, "part_pm_per_V": 1.15, "kinetic_energy": "57% on Ba and 24% on O"}, {"frequency_cm-1": 72, "part_pm_per_V": 0.73, "kinetic_energy": "87% on Ba"}]}, "r_pm_per_V": {"r33": -2.69, "r53": 1.84, "r23": 1.83, "r62": -1.72, "r21": -1.45, "r31": 1.44, "r13": 1.25, "r42": 1.13, "r51": 1.02, "r11": 0.43}, "electrons_parts_pm_per_V": {"r33": -0.57, "r53": 0.46, "r23": 0.34, "r62": -0.65, "r21": -0.65, "r31": 0.46}, "ions_parts_pm_per_V": {"r33": -2.12, "r53": 1.38, "r23": 1.49, "r62": -1.07, "r21": -0.8, "r31": 0.97}, "refractive_indices_for_light_polarised": {"at θ = 2° from z and φ = 180° from x": 1.644, "along b": 1.645, "at θ = 88° from z and φ = 0° from x": 1.647}}, "measured": ["Measured on BaBe(PO4)F (babefphite, I41/amd): refractive index 1.629 (at 589 nm, in the basal plane)."], "ground_state": {"method": "r²SCAN", "program": "dft", "energy_above_hull_meV_per_atom": 0, "magnetic_order": "none"}, "notes_on_the_results": {"notes": ["The electrons' response keeps r²SCAN's own gap, which is about 7.1 eV on its k-mesh, though a mesh can miss the band edges. The cell is clamped, as above its acoustic resonances, so the part that a piezoelectric strain adds is left out.", "The product n³r is largest for about the same light and field as r.", "The remaining notes are on the crystal's structure and ground state.", "The crystal's relaxation began in space group P1 with 16 atoms in the primitive cell, and ended within 0.03 Å of the higher symmetry of space group Cc."]}, "run_times": {"this_property": ["r²SCAN DFPT Raman tensors and χ⁽²⁾ with their ground state (16 atoms, 32 k-points, 75-point k-mesh for the density and further k-points of its own for the field's response): 63 s on 16 vCPUs (AMD EPYC).", "r²SCAN DFPT Γ-point phonons, permittivity and Born charges with their ground state (16 atoms, 48 k-points, further k-points of its own for the field's response): 37 s on 16 vCPUs (AMD EPYC).", "Together these used 27 vCPU-minutes."]}}